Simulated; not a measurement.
{"formula": "Li2BeI4", "space_group": "I-42m", "property": "spin–orbit splittings at the band edges", "method": {"name": "r²SCAN with spin–orbit coupling", "program": "dft", "known_error": "In our tests on 11 semiconductors with no atom heavier than tellurium, r²SCAN's split-off energies were typically 5% under the measured ones (in Carrier and Wei, arXiv:cond-mat/0403409), while its gaps are usually too narrow, and its spin splittings have had only one test against measurement (Sakano et al., arXiv:1205.3005)."}, "notes": ["The bands, and so the gap, were made self-consistent with spin–orbit coupling, with no atom moved.", "The remaining notes are on the crystal's structure and ground state.", "The gap of a halide in r²SCAN+rVV10 is typically 25 to 35% too narrow, by our tests.", "With spin–orbit coupling a gap in r²SCAN+rVV10 is usually too narrow, so it needn't be nearer the real one than the gap without."], "structure": {"cell": {"a": 6.329, "c": 11.492}, "sites": [["Li", "4d", 0, 0.5, 0.25], ["Be", "2a", 0, 0, 0], ["I", "8i", 0.2282, 0.2282, 0.1141]], "relaxed_in": "r²SCAN+rVV10", "starting_structure": "a calculated one, made by putting other elements into a structure from the Materials Project or the Crystallography Open Database and relaxing it with the learned potential PET-OMat"}, "values": {"r²SCAN_gap_without_the_coupling_eV": 4.83, "r²SCAN_gap_with_the_coupling_eV": 4.51, "valence_top_at": "Γ", "conduction_bottom_at": "Γ", "valence_spin_splitting_meV": 0, "valence_spin_splitting_coefficient_α_eV_Å": 0.11, "conduction_spin_splitting_meV": 0, "conduction_spin_splitting_coefficient_α_eV_Å": "under 0.05"}, "ground_state": {"method": "r²SCAN+rVV10", "program": "dft", "energy_above_hull_meV_per_atom": 12, "magnetic_order": "none"}, "notes_on_the_results": {"notes": ["Without the coupling, neither edge is a threefold level that lies clear of the other bands, so no split-off energy is given.", "Spins at the valence edge: the band's two branches lie within 1 meV of each other. Near Γ they part by 2αk, with a linear coefficient α of 0.11 eV Å across [0 0 1] and next to nothing along it. The spins turn the opposite way to k as k goes round the point, in Dresselhaus's pattern. Their component along any one axis makes up at most 50% of their squared length, with each direction of k weighted by its splitting squared. Rashba's pattern makes up 0% of the spins' squared length, with the same weights.", "Spins at the conduction edge: the band's two branches lie within 1 meV of each other. Near Γ they have no splitting that is linear in k, or one with a coefficient under 0.05 eV Å. The fit gives about 0.012, which is too small to be resolved here."]}, "run_times": {"this_property": ["r²SCAN single point, 2 runs (7 atoms): 9 s (36 k-points) and 14 s (200 k-points) on 4 vCPUs (Intel Xeon).", "r²SCAN single point with band energies, 2 runs (7 atoms, 36 k-points): 11 s (bands at 10 k-points) and 19 s (bands at 49 k-points) on 4 vCPUs (Intel Xeon).", "r²SCAN+SOC single point with band energies (7 atoms, 36 k-points, with a search for the band edges over many further k-points): 15 s on 16 vCPUs (AMD EPYC).", "Together these used 7.5 vCPU-minutes."]}}